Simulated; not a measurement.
{"formula": "Pu2TeF3", "space_group": "C2/m", "property": "relaxed structure and formation energy", "method": {"name": "r²SCAN", "program": "dft", "known_error": "On compounds of Pa to Cm in our tests, with or without rVV10, it missed over 50 measured formation enthalpies by 0.07 to 0.08 eV per atom and 147 volumes by 2.2% on average."}, "notes": ["A learned potential took the relaxation's first steps, and DFT finished it. No distortion of lower symmetry was looked for, except any that an order of spins or orbitals brings, so the crystal may be unstable against one.", "The values with spin–orbit coupling rest on a further run, with no atom moved and the spins started along c. All the others leave it out. With Pa to Cm we haven't tested the coupling's effect on the formation energy against measurement, and it can differ much between functionals and between programs.", "The hull is built from a list of measured and predicted phases of these elements, in the same method. Most of those were relaxed by a learned potential and then loosely by DFT, which in a few left the potential's cell as it was.", "In our tests the cohesive energies of Th to Cm missed by up to 1 eV per atom.", "The density takes Pu's mass number as 244.", "The states at the Fermi level are averaged over about 0.1 eV.", "A label such as Pu1 counts that element's sites, in the structure's order.", "Our list of phases has no other structure of this formula, so none was compared.", "A partly filled 5f shell has several states in r²SCAN, and a calculation can end in one that is up to 0.1 eV per atom above the lowest, with another gap and another ranking of the magnetic orders. In our tests, r²SCAN's volumes for metals with moments on plutonium ran from 6% too small to 10% too large.", "The moments on plutonium are the spins alone, without the orbital moment, which opposes the spin and is usually as large or larger. The real moments on plutonium, and their order, may be quite different, and in many such metals they vanish. With five 5f electrons plutonium's real moment is about 1 μB at most, and with six it is zero, so a larger spin here doesn't mean a larger real moment.", "Plutonium has no stable isotope, so this crystal is radioactive.", "DFT can miss strong correlation in the 5f bands of plutonium, so the real states at the Fermi level may be quite different.", "Without a U, r²SCAN can turn an insulating oxide or halide with moments into a metal.", "r²SCAN can give a metal moments that are too large, or that the real one lacks, and can choose the wrong order."], "caution": "Some of these results are doubtful; see the notes after them.", "values": {"formation_energy_eV_per_atom": -3.257, "energy_above_hull_meV_per_atom": 37, "cohesive_energy_eV_per_atom": 5.15, "band_gap_eV": 0.0, "states_at_fermi_level_per_eV_per_atom": 0.55, "unenhanced_sommerfeld_coefficient_mJ_per_K2_per_mol_of_atoms": 1.31, "density_g_per_cm3": 9.6, "volume_Å3_per_atom": 19.4, "magnetic_order": "ferromagnetic", "kind_of_order_is_decided_in_this_method": false, "net_moment_μB_per_formula_unit": 11.0, "formation_energy_with_spin_orbit_eV_per_atom": -3.185, "band_gap_with_spin_orbit_eV": 0.0, "states_at_fermi_level_with_spin_orbit_per_eV_per_atom": 0.67, "dimensions_of_bonding": 3, "is_polar": false, "nearest_neighbours_Å": {"Pu–F": 2.38, "Pu–Te": 3.31}, "neighbours": {"Pu1": "4 F (2 at 2.40, 1 at 2.43 and 1 at 2.44 Å), 4 Te (2 at 3.33 and 2 at 3.42 Å) and 1 Pu at 3.52 Å [PuF₄Te₄ square antiprism; 1 more F at 3.04 Å]", "Pu2": "6 F at 2.38 to 2.73 Å and 3 Te (2 at 3.31 and 1 at 3.38 Å)", "Te": "7 Pu at 3.31 to 3.42 Å", "F1": "3 Pu (1 at 2.43 and 2 at 2.51 Å)", "F2": "4 Pu (1 at 2.41, 1 at 2.44 and 2 at 2.73 Å, the nearest two 116° apart)", "F3": "3 Pu (1 at 2.38 and 2 at 2.40 Å)"}, "lowest_mixture_of_other_formulas": [{"formula": "PuF3", "space_group": "P6_3cm", "share_of_atoms": 0.667, "formation_energy_eV_per_atom": -4.194, "structure_is_by_analogy": true}, {"formula": "PuTe", "space_group": "Fm-3m", "share_of_atoms": 0.333, "formation_energy_eV_per_atom": -1.496, "structure_is_from": "the Materials Project"}], "energy_above_that_mixture_meV_per_atom": 37}, "structure": {"cell": {"a": 15.538, "b": 4.131, "c": 7.944, "beta": 114.05}, "sites": [["Pu", "4i", 0.0251, 0, 0.2369], ["Pu", "4i", 0.3033, 0, 0.3167], ["Te", "4i", 0.3626, 0, 0.9513], ["F", "4i", 0.1003, 0, 0.655], ["F", "4i", 0.1902, 0, 0.4533], ["F", "4i", 0.4423, 0, 0.596]], "relaxed_in": "r²SCAN", "before_relaxation": {"source": "a calculated one from the Alexandria database", "space_group": "C2/m", "cell": {"a": 15.455, "b": 4.077, "c": 8.104, "beta": 113.76}, "sites": [["Pu", "4i", 0.0253, 0, 0.2328], ["Pu", "4i", 0.3012, 0, 0.3118], ["Te", "4i", 0.3635, 0, 0.9528], ["F", "4i", 0.1016, 0, 0.6658], ["F", "4i", 0.19, 0, 0.4543], ["F", "4i", 0.4407, 0, 0.5967]]}}, "notes_on_the_results": {"notes": ["Through its 4 Te and 4 F, Pu1 shares faces with 4 Pu, edges with 7 Pu, and corners with 6 Pu. Through its 3 Te and 6 F, Pu2 shares faces with 3 Pu, edges with 9 Pu, and corners with 6 Pu.", "The formation energy is relative to distorted δ-Pu (not its usual form, antiferromagnetic in r²SCAN, unlike the real metal), trigonal Te and F₂ molecules.", "The magnetic order is undecided, since the lowest states are too close to rank with confidence."]}, "run_times": {"relaxation_and_ground_state": ["The learned potential PET-OMat, first guess at the structure, which DFT may not use (12 atoms): 10 s on 4 vCPUs (AMD EPYC).", "r²SCAN single point, 11 runs (12 atoms, spin-polarised): from 2.7 min to 18 min (both of those: 80 k-points, light settings) on 4 vCPUs (Intel Xeon), summing to 85 min.", "r²SCAN single point, 25 runs (spin-polarised): from 65 s (24 atoms, 49 k-points, light settings) to 19 min (12 atoms, 480 k-points) on 16 vCPUs (Intel Xeon), summing to 2.2 h.", "r²SCAN single point, 3 runs (24 atoms, spin-polarised): from 34 min (240 k-points) to 42 min (216 k-points) on 32 vCPUs (Intel Xeon), summing to 1.9 h.", "r²SCAN relaxation (12 atoms, 200 k-points, spin-polarised, 10 steps): 10 min on 16 vCPUs (Intel Xeon).", "r²SCAN relaxation (24 atoms, 100 k-points, spin-polarised, 8 steps): 43 min on 32 vCPUs (Intel Xeon).", "r²SCAN relaxation, with its SCF unconverged (24 atoms, 100 k-points, spin-polarised): 5.0 min on 16 vCPUs (Intel Xeon).", "r²SCAN single point, with its SCF unconverged (24 atoms, 240 k-points, spin-polarised): 9.8 min on 16 vCPUs (Intel Xeon).", "r²SCAN single point with band energies, 2 runs (12 atoms, 480 k-points, spin-polarised): 15 min (bands at 296 k-points) and 18 min (bands at 15 k-points) on 16 vCPUs (Intel Xeon).", "r²SCAN single point with density of states (12 atoms, 80 k-points, 640-point k-mesh for the density of states, spin-polarised): 1.7 min on 16 vCPUs (Intel Xeon).", "r²SCAN+SOC single point with density of states (12 atoms, 80 k-points, 640-point k-mesh for the density of states): 11 min on 16 vCPUs (Intel Xeon).", "Together these used 142 vCPU-hours."]}}